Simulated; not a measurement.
{"formula": "CaRhZn", "space_group": "Imma", "property": "orbital make-up of the electronic states", "method": {"name": "r²SCAN, with Löwdin's projections of the states", "program": "our DFT code", "known_error": "In our tests on 61 crystals, our DFT code and VASP agreed within 0.05 eV on a centre and 1 point on a share nine times in ten, but another choice of orbitals often changes a share by 10 to 60% of itself, and typically moves a centre by 0.1 eV, or by 0.3 for an early metal's d and 0.7 for a metal's p."}, "notes": ["Our DFT code projects the states on free atoms' orbitals, made orthogonal by Löwdin's method, and our own script averages over energy, so counts and shares are approximate.", "A shell's centre is the mean energy of the middle 80% of its filled states, over all its element's atoms, and its marks are the means around their 10% and 90% points. Its count includes its share of the bonds, so a formally empty shell has one too.", "In our tests against measurement (in arXiv:1505.05245 and arXiv:2007.11150), r²SCAN put the d states of Zn and Cd 1.6 to 3.2 eV too high.", "Energies are from the Fermi level, and states are counted down to −12 eV, or −17 for Zn 3d. A shell may have gaps between its marks, so its centre is a mean and needn't be a level. Weight in a distant band can pull a mark far out, and the centre too.", "Densities of states are of both spins, and are converged to about 5%, except beside narrow peaks and in dips. Those at the Fermi level are averaged over about 0.1 eV, so beside a steep edge they take in its tail.", "The empty d shell of Ca is projected on for the shares, and not for the counts.", "The d shell of Ca is wide enough to take in part of the neighbours' states, so its weight at the Fermi level can be too high."], "caution": "Some of these results are doubtful; see the notes after them.", "values": {"filled_shells": {"Rh 4d": {"electrons_per_atom": 8.9, "centre_eV": -1.96, "lower_mark_eV": -3.3, "upper_mark_eV": -0.7}, "Zn 3d": {"electrons_per_atom": 10.0, "centre_eV": -7.26, "lower_mark_eV": -7.6, "upper_mark_eV": -7.0}}, "states_at_the_fermi_level_per_eV_per_atom": 0.47, "mean_states_per_eV_per_atom_in_ranges_from_the_fermi_level": {"−1.5 to 0 eV": 0.71, "−0.3 to 0 eV": 0.5, "0 to 0.3 eV": 0.4, "0 to 1.5 eV": 0.45}, "shares_at_the_fermi_level_percent": {"Rh 4d": 33, "Ca 3d": 22, "Zn 3d": 1, "the rest": 44}, "states_at_the_fermi_level_per_eV_per_atom_of_its_element": {"Ca 3d": 0.31, "Rh 4d": 0.47, "Zn 3d": 0.012}}, "structure": {"cell": {"a": 5.274, "b": 5.67, "c": 7.19}, "sites": [["Ca", "4e", 0, 0.25, 0.6344], ["Rh", "4a", 0, 0, 0], ["Zn", "4c", 0.25, 0.25, 0.25]], "relaxed_in": "r²SCAN", "starting_structure": "a calculated one, made by putting other elements into a structure from the Materials Project or the Crystallography Open Database and relaxing it with the learned potential PET-OMat"}, "ground_state": {"method": "r²SCAN", "program": "our DFT code", "energy_above_hull_meV_per_atom": 0, "magnetic_order": "none"}, "notes_on_the_results": {"notes": ["Within 1.5 eV of the Fermi level the density of states, per eV and atom and averaged over about 0.1 eV, is highest (1.35) at the lower end of that range. Within 1.5 eV of the Fermi level it is lowest (0.38) at +0.70 eV.", "The rest of the states lies in shells that aren't named, such as most elements' outer s, or in no orbital, as between the atoms. At the Fermi level it is so large that the named shells are a poor description. Most metals' empty p shells aren't projected on, so their neighbours' counts and shares take in part of that weight."]}, "run_times": {"this_property": ["Our DFT code, r²SCAN single point with density of states, 2 runs (6 atoms, 9×9×9 k-mesh, 17×17×17 k-mesh for the density of states): 22 to 27 s each on 16 vCPUs (AMD EPYC).", "Of these, the runs added for the analysis of the shells (methods run: r²SCAN) used 5.9 vCPU-minutes.", "Of these, the runs added for the analysis of the Fermi level (methods run: r²SCAN) used 7.2 vCPU-minutes.", "A calculation may also rest on runs that weren't added for it."]}}